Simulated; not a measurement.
{"formula": "Cu3CdTi4O12", "space_group": "Im-3", "property": "permittivity and refractive index", "units": {}, "notes": ["The starting structure is a measured one from the Crystallography Open Database, with 20 atoms in the primitive cell.", "Each ground state has the lowest of a few collinear magnetic orders, which needn't be the real crystal's.", "A method without structure_from relaxed the crystal itself. Its time sums all of its runs on this crystal, with any search of magnetic orders. A method with structure_from starts from that ground state, whose runs its time leaves out, and so does one with relaxed_again_from, which then relaxes the crystal by its own method. Runs on elements and free atoms, which many crystals share, are mostly left out too. Machines differ, so like runs' times can differ severalfold. K-points are counted before symmetry."], "calculated": {"GGAs": [{"method": "BLYP", "program": "dft", "structure_from": "BLYP", "calculation": "the dielectric response", "magnetic_order_of_its_ground_state": "antiferromagnetic", "qualified_as": {"refractive index": "of the electrons alone, at long wavelengths", "birefringence": "of the electrons alone, at long wavelengths; in size"}, "caution": "Some of these results are doubtful; see the notes after them.", "values": {"electronic permittivity": 10.8, "refractive index": 3.28, "birefringence": 0.0}, "vCPU_hours": 14, "longest_run": "BLYP DFPT Γ-point phonons, permittivity and Born charges with their ground state (40 atoms, 5×5×5 k-mesh, 6×6×6 k-mesh for the field's response in a reduced basis, spin-polarised): 26 min on 32 vCPUs (AMD EPYC)", "notes_on_the_results": {"notes": ["In BLYP, whose gaps are usually too narrow, the least direct gap is only 0.60 eV, so the index and the figures that follow from it may be too large.", "The static permittivity is too unsure to count as a result.", "A vibration at Γ is imaginary, at 78i cm⁻¹, so in BLYP the crystal would distort, unless zero-point motion or heat holds it.", "Other imaginary ones lie at 70i cm⁻¹."]}}, {"method": "PBE", "program": "dft", "structure_from": "PBE", "calculation": "the dielectric response", "magnetic_order_of_its_ground_state": "antiferromagnetic", "qualified_as": {"refractive index": "of the electrons alone, at long wavelengths", "birefringence": "of the electrons alone, at long wavelengths; in size"}, "caution": "Some of these results are doubtful; see the notes after them.", "values": {"electronic permittivity": 10.8, "refractive index": 3.28, "birefringence": 0.0}, "vCPU_hours": 34, "longest_run": "PBE DFPT Γ-point phonons, permittivity and Born charges with their ground state (40 atoms, 5×5×5 k-mesh, 6×6×6 k-mesh for the field's response in a reduced basis, spin-polarised): 63 min on 32 vCPUs (AMD EPYC)", "notes_on_the_results": {"notes": ["In PBE, whose gaps are usually too narrow, the least direct gap is only 0.60 eV, so the index and the figures that follow from it may be too large.", "The static permittivity is too unsure to count as a result. A polar vibration, at 2i cm⁻¹, is too near zero to tell whether the crystal would distort, since for such a vibration a real frequency under 31 cm⁻¹ can't be told from an imaginary one."]}}, {"method": "PBEsol", "program": "dft", "structure_from": "PBEsol", "calculation": "the dielectric response", "magnetic_order_of_its_ground_state": "antiferromagnetic", "qualified_as": {"refractive index": "of the electrons alone, at long wavelengths", "birefringence": "of the electrons alone, at long wavelengths; in size"}, "caution": "Some of these results are doubtful; see the notes after them.", "values": {"static permittivity": 181, "electronic permittivity": 11.8, "refractive index": 3.44, "birefringence": 0.0}, "vCPU_hours": 43, "longest_run": "PBEsol DFPT Γ-point phonons, permittivity and Born charges with their ground state (40 atoms, 5×5×5 k-mesh, 8×8×8 k-mesh for the field's response in a reduced basis, spin-polarised): 81 min on 32 vCPUs (Intel Xeon)", "notes_on_the_results": {"notes": ["In PBEsol, whose gaps are usually too narrow, the least direct gap is only 0.48 eV, so the index and the figures that follow from it may be too large."]}}, {"method": "revPBE", "program": "dft", "structure_from": "revPBE", "calculation": "the dielectric response", "magnetic_order_of_its_ground_state": "antiferromagnetic", "qualified_as": {"refractive index": "of the electrons alone, at long wavelengths", "birefringence": "of the electrons alone, at long wavelengths; in size"}, "caution": "Some of these results are doubtful; see the notes after them.", "values": {"electronic permittivity": 10.5, "refractive index": 3.24, "birefringence": 0.0}, "vCPU_hours": 14, "longest_run": "revPBE DFPT Γ-point phonons, permittivity and Born charges with their ground state (40 atoms, 5×5×5 k-mesh, 6×6×6 k-mesh for the field's response in a reduced basis, spin-polarised): 26 min on 32 vCPUs (AMD EPYC)", "notes_on_the_results": {"notes": ["In revPBE, whose gaps are usually too narrow, the least direct gap is only 0.64 eV, so the index and the figures that follow from it may be too large.", "The static permittivity is too unsure to count as a result.", "A vibration at Γ is imaginary, at 74i cm⁻¹, so in revPBE the crystal would distort, unless zero-point motion or heat holds it.", "Other imaginary ones lie at 64i cm⁻¹."]}}, {"method": "RPBE", "program": "dft", "structure_from": "RPBE", "calculation": "the dielectric response", "magnetic_order_of_its_ground_state": "antiferromagnetic", "qualified_as": {"refractive index": "of the electrons alone, at long wavelengths", "birefringence": "of the electrons alone, at long wavelengths; in size"}, "caution": "Some of these results are doubtful; see the notes after them.", "values": {"electronic permittivity": 10.4, "refractive index": 3.23, "birefringence": 0.0}, "vCPU_hours": 11, "longest_run": "RPBE DFPT Γ-point phonons, permittivity and Born charges with their ground state (40 atoms, 5×5×5 k-mesh, 6×6×6 k-mesh for the field's response in a reduced basis, spin-polarised): 21 min on 32 vCPUs (AMD EPYC)", "notes_on_the_results": {"notes": ["In RPBE, whose gaps are usually too narrow, the least direct gap is only 0.66 eV, so the index and the figures that follow from it may be too large.", "The static permittivity is too unsure to count as a result.", "A vibration at Γ is imaginary, at 91i cm⁻¹, so in RPBE the crystal would distort, unless zero-point motion or heat holds it.", "Other imaginary ones lie at 80i and 42i cm⁻¹."]}}], "GGAs with dispersion forces": [{"method": "PBE+D3", "program": "dft", "structure_from": "PBE+D3", "calculation": "the dielectric response", "magnetic_order_of_its_ground_state": "antiferromagnetic", "qualified_as": {"refractive index": "of the electrons alone, at long wavelengths", "birefringence": "of the electrons alone, at long wavelengths; in size"}, "caution": "Some of these results are doubtful; see the notes after them.", "values": {"static permittivity": 248, "electronic permittivity": 10.7, "refractive index": 3.28, "birefringence": 0.0}, "vCPU_hours": 34, "longest_run": "PBE+D3 DFPT Γ-point phonons, permittivity and Born charges with their ground state (40 atoms, 5×5×5 k-mesh, 6×6×6 k-mesh for the field's response in a reduced basis, spin-polarised): 64 min on 32 vCPUs (AMD EPYC)", "notes_on_the_results": {"notes": ["In PBE+D3, whose gaps are usually too narrow, the least direct gap is only 0.59 eV, so the index and the figures that follow from it may be too large."]}}, {"method": "revPBE+D3", "program": "dft", "structure_from": "revPBE+D3", "calculation": "the dielectric response", "magnetic_order_of_its_ground_state": "antiferromagnetic", "qualified_as": {"refractive index": "of the electrons alone, at long wavelengths", "birefringence": "of the electrons alone, at long wavelengths; in size"}, "caution": "Some of these results are doubtful; see the notes after them.", "values": {"static permittivity": 224, "electronic permittivity": 10.4, "refractive index": 3.23, "birefringence": 0.0}, "vCPU_hours": 19, "longest_run": "revPBE+D3 DFPT Γ-point phonons, permittivity and Born charges with their ground state (40 atoms, 5×5×5 k-mesh, 6×6×6 k-mesh for the field's response in a reduced basis, spin-polarised): 36 min on 32 vCPUs (AMD EPYC)", "notes_on_the_results": {"notes": ["In revPBE+D3, whose gaps are usually too narrow, the least direct gap is only 0.63 eV, so the index and the figures that follow from it may be too large."]}}], "meta-GGAs": [{"method": "r²SCAN+D3, with HSE06's ε∞", "program": "dft", "structure_from": "r²SCAN+D3", "calculation": "the dielectric response", "magnetic_order_of_its_ground_state": "antiferromagnetic", "values": {"static permittivity": 160}, "vCPU_hours": 38, "longest_run": "r²SCAN+D3 finite-difference Γ-point phonons with their ground state (40 atoms, 250 k-points, spin-polarised): 60 min on 16 vCPUs (Intel Xeon)", "time_is_shared_with": ["HSE06"]}, {"method": "r²SCAN+D4, with HSE06's ε∞", "program": "dft", "structure_from": "r²SCAN+D4", "calculation": "the dielectric response", "magnetic_order_of_its_ground_state": "antiferromagnetic", "values": {"static permittivity": 173}, "vCPU_hours": 33, "longest_run": "r²SCAN+D4 finite-difference Γ-point phonons with their ground state (40 atoms, 250 k-points, spin-polarised): 39 min on 16 vCPUs (AMD EPYC)", "time_is_shared_with": ["HSE06"]}, {"method": "r²SCAN+rVV10, with HSE06's ε∞", "program": "dft", "structure_from": "r²SCAN+rVV10", "calculation": "the dielectric response", "magnetic_order_of_its_ground_state": "antiferromagnetic", "values": {"static permittivity": 153}, "vCPU_hours": 41, "longest_run": "r²SCAN+rVV10 finite-difference Γ-point phonons with their ground state (40 atoms, 250 k-points, spin-polarised): 56 min on 16 vCPUs (AMD EPYC)", "time_is_shared_with": ["HSE06"]}, {"method": "r²SCAN, with HSE06's ε∞", "program": "dft", "structure_from": "r²SCAN", "calculation": "the dielectric response", "magnetic_order_of_its_ground_state": "antiferromagnetic", "values": {"static permittivity": 231}, "vCPU_hours": 46, "longest_run": "r²SCAN finite-difference Γ-point phonons with their ground state (40 atoms, 250 k-points, spin-polarised): 83 min on 16 vCPUs (Intel Xeon)", "time_is_shared_with": ["HSE06"]}], "functionals with a Hubbard U": [{"method": "r²SCAN+U, with HSE06's ε∞", "program": "dft", "structure_from": "r²SCAN+U", "calculation": "the dielectric response", "magnetic_order_of_its_ground_state": "antiferromagnetic", "values": {"static permittivity": 128}, "vCPU_hours": 22, "longest_run": "r²SCAN+U finite-difference Γ-point phonons with their ground state (40 atoms, 54 k-points, spin-polarised): 16 min on 16 vCPUs (AMD EPYC)", "time_is_shared_with": ["HSE06"]}], "hybrid functionals": [{"method": "HSE06", "program": "dft", "structure_from": "r²SCAN+U", "calculation": "the dielectric response", "magnetic_order_of_its_ground_state": "antiferromagnetic", "qualified_as": {"electronic permittivity": "on the structure from r²SCAN+U", "refractive index": "on the structure from r²SCAN+U, of the electrons alone, at long wavelengths", "birefringence": "on the structure from r²SCAN+U, of the electrons alone, at long wavelengths; in size"}, "values": {"electronic permittivity": 6.0, "refractive index": 2.45, "birefringence": 0.0}, "vCPU_hours": 9.3, "longest_run": "HSE06 DFPT permittivity and Born charges with their ground state (40 atoms, 3×3×3 k-mesh, spin-polarised): 15 min on 32 vCPUs (Intel Xeon)", "time_is_shared_with": ["r²SCAN+U, with HSE06's ε∞"]}, {"method": "HSE06", "program": "dft", "structure_from": "r²SCAN", "calculation": "the dielectric response", "magnetic_order_of_its_ground_state": "antiferromagnetic", "qualified_as": {"electronic permittivity": "on the structure from r²SCAN", "refractive index": "on the structure from r²SCAN, of the electrons alone, at long wavelengths", "birefringence": "on the structure from r²SCAN, of the electrons alone, at long wavelengths; in size"}, "values": {"electronic permittivity": 6.01, "refractive index": 2.45, "birefringence": 0.0}, "vCPU_hours": 4.3, "longest_run": "HSE06 DFPT permittivity and Born charges with their ground state (40 atoms, 3×3×3 k-mesh, spin-polarised): 7.5 min on 32 vCPUs (AMD EPYC)", "time_is_shared_with": ["r²SCAN, with HSE06's ε∞"]}, {"method": "HSE06", "program": "dft", "structure_from": "r²SCAN+rVV10", "calculation": "the dielectric response", "magnetic_order_of_its_ground_state": "antiferromagnetic", "qualified_as": {"electronic permittivity": "on the structure from r²SCAN+rVV10", "refractive index": "on the structure from r²SCAN+rVV10, of the electrons alone, at long wavelengths", "birefringence": "on the structure from r²SCAN+rVV10, of the electrons alone, at long wavelengths; in size"}, "values": {"electronic permittivity": 6.0, "refractive index": 2.45, "birefringence": 0.0}, "vCPU_hours": 7.3, "longest_run": "HSE06 DFPT permittivity and Born charges with their ground state (40 atoms, 3×3×3 k-mesh, spin-polarised): 13 min on 32 vCPUs (Intel Xeon)", "time_is_shared_with": ["r²SCAN+rVV10, with HSE06's ε∞"]}, {"method": "HSE06", "program": "dft", "structure_from": "r²SCAN+D3", "calculation": "the dielectric response", "magnetic_order_of_its_ground_state": "antiferromagnetic", "qualified_as": {"electronic permittivity": "on the structure from r²SCAN+D3", "refractive index": "on the structure from r²SCAN+D3, of the electrons alone, at long wavelengths", "birefringence": "on the structure from r²SCAN+D3, of the electrons alone, at long wavelengths; in size"}, "values": {"electronic permittivity": 6.0, "refractive index": 2.45, "birefringence": 0.0}, "vCPU_hours": 8.6, "longest_run": "HSE06 DFPT permittivity and Born charges with their ground state (40 atoms, 3×3×3 k-mesh, spin-polarised): 15 min on 32 vCPUs (Intel Xeon)", "time_is_shared_with": ["r²SCAN+D3, with HSE06's ε∞"]}, {"method": "HSE06", "program": "dft", "structure_from": "r²SCAN+D4", "calculation": "the dielectric response", "magnetic_order_of_its_ground_state": "antiferromagnetic", "qualified_as": {"electronic permittivity": "on the structure from r²SCAN+D4", "refractive index": "on the structure from r²SCAN+D4, of the electrons alone, at long wavelengths", "birefringence": "on the structure from r²SCAN+D4, of the electrons alone, at long wavelengths; in size"}, "values": {"electronic permittivity": 6.0, "refractive index": 2.45, "birefringence": 0.0}, "vCPU_hours": 3.9, "longest_run": "HSE06 DFPT permittivity and Born charges with their ground state (40 atoms, 3×3×3 k-mesh, spin-polarised): 6.7 min on 32 vCPUs (AMD EPYC)", "time_is_shared_with": ["r²SCAN+D4, with HSE06's ε∞"]}, {"method": "HSE06+D3", "program": "dft", "structure_from": "HSE06+D3", "calculation": "the dielectric response", "magnetic_order_of_its_ground_state": "antiferromagnetic", "qualified_as": {"refractive index": "of the electrons alone, at long wavelengths", "birefringence": "of the electrons alone, at long wavelengths; in size"}, "values": {"static permittivity": 138, "electronic permittivity": 5.95, "refractive index": 2.44, "birefringence": 0.0}, "vCPU_hours": 82, "longest_run": "HSE06+D3 DFPT Γ-point phonons with their ground state (40 atoms, 3×3×3 k-mesh, spin-polarised): 2.4 h on 32 vCPUs (Intel Xeon)"}, {"method": "HSEsol", "program": "dft", "structure_from": "HSEsol", "calculation": "the dielectric response", "magnetic_order_of_its_ground_state": "antiferromagnetic", "qualified_as": {"refractive index": "of the electrons alone, at long wavelengths", "birefringence": "of the electrons alone, at long wavelengths; in size"}, "caution": "Some of these results are doubtful; see the notes after them.", "values": {"electronic permittivity": 6.04, "refractive index": 2.46, "birefringence": 0.0}, "vCPU_hours": 71, "longest_run": "HSEsol DFPT Γ-point phonons with their ground state (40 atoms, 3×3×3 k-mesh, spin-polarised): 2.1 h on 32 vCPUs (Intel Xeon)", "notes_on_the_results": {"notes": ["The static permittivity is too unsure to count as a result. It rests on a soft polar vibration, at about 63 cm⁻¹, which may need a finer k-mesh than this calculation has."]}}]}, "without_a_value": [{"methods": ["the dielectric response, on HSE06", "the dielectric response, on PBE0", "the dielectric response, on B3LYP"], "why": "It ran, and gave no value of this that we count. Its report says: This tool's values are printed only as calculated, and are too unsure to count as results. It has a soft vibration that may be polar, which may need a finer k-mesh than is used for a cell of this size."}, {"methods": ["the dielectric response, on r²SCANh"], "why": "It ran, and gave no value of this that we count. Its report says: A magnet's response isn't set up here in r²SCANh."}, {"methods": ["the dielectric response, on r²SCAN0"], "why": "It ran, and gave no value of this that we count. Its report says: A magnet's response isn't set up here in r²SCAN0."}, {"methods": ["the dielectric response, on LDA"], "why": "It ran, and gave no value of this that we count. Its report says: This tool's values are printed only as calculated, and are too unsure to count as results. In LDA the least direct gap is only 0.28 eV, which is under the limit that we set for relying on the response to a field."}], "notes_on_the_results": {"notes": ["The ground states with a U are in r²SCAN+U (U = 3 eV on Cu and 1.4 eV on Ti)."]}}